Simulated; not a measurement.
{"formula": "K3Ta2AsSe11", "space_group": "Cc", "property": "relaxed structure and ground state", "method": {"name": "vdW-DF2", "program": "VASP 6.6.1", "in_general": "The crystal is relaxed with density functional theory in VASP, a plane-wave PAW code, using vdW-DF2, a nonlocal van der Waals functional, with spin. DFT starts from a learned potential's guess (PET-MAD or PET-OMat) where that lies near the starting structure, and from the starting structure too where the guess goes far. A few collinear magnetic orders are tried wherever a moment survives, and the relaxation keeps the starting symmetry unless such an order lowers it. All this is at 0 K, for perfectly ordered crystals, without zero-point energy, spin–orbit coupling or a Hubbard U. VASP gives the energies, forces and stresses, and our own optimiser moves the atoms and the cell, with the stress corrected for the finite cutoff."}, "values": {"volume_Å3_per_atom": 31.11, "density_g_per_cm3": 4.47, "formation_energy_eV_per_atom": -0.754, "band_gap_eV": 1.12, "least_direct_gap_eV": 1.15, "magnetic_order": "none"}, "structure": {"cell": {"a": 15.522, "b": 13.421, "c": 10.345, "beta": 101.01}, "sites": [["K", "4a", 0, 0.07, 0], ["K", "4a", 0.126, 0.4125, 0.7561], ["K", "4a", 0.2404, 0.0717, 0.6585], ["Ta", "4a", 0.1976, 0.228, 0.2751], ["Ta", "4a", 0.3885, 0.2894, 0.0944], ["As", "4a", 0.4585, 0.1404, 0.8237], ["Se", "4a", 0.0397, 0.1723, 0.6794], ["Se", "4a", 0.0896, 0.3075, 0.0712], ["Se", "4a", 0.1191, 0.3572, 0.421], ["Se", "4a", 0.1257, 0.079, 0.3299], ["Se", "4a", 0.2064, 0.1965, 0.019], ["Se", "4a", 0.306, 0.4606, 0.0256], ["Se", "4a", 0.311, 0.4048, 0.2513], ["Se", "4a", 0.3274, 0.2493, 0.4885], ["Se", "4a", 0.3671, 0.1562, 0.3027], ["Se", "4a", 0.3926, 0.3071, 0.8355], ["Se", "4a", 0.4023, 0.0894, 0.0281]], "relaxed_in": "vdW-DF2", "starting_structure": "a measured one from the Crystallography Open Database", "before_relaxation": {"space_group": "Cc", "cell": {"a": 14.924, "b": 12.938, "c": 9.943, "beta": 100.32}, "sites": [["K", "4a", 0, 0.0675, 0], ["K", "4a", 0.1196, 0.4193, 0.7515], ["K", "4a", 0.2468, 0.0768, 0.6657], ["Ta", "4a", 0.2014, 0.2274, 0.272], ["Ta", "4a", 0.3861, 0.2904, 0.0871], ["As", "4a", 0.4651, 0.1494, 0.818], ["Se", "4a", 0.0383, 0.1704, 0.6733], ["Se", "4a", 0.0902, 0.3098, 0.0718], ["Se", "4a", 0.1208, 0.3481, 0.4265], ["Se", "4a", 0.1297, 0.0765, 0.3289], ["Se", "4a", 0.2062, 0.2015, 0.0126], ["Se", "4a", 0.3006, 0.4625, 0.0241], ["Se", "4a", 0.3089, 0.4046, 0.2488], ["Se", "4a", 0.3337, 0.2471, 0.4821], ["Se", "4a", 0.3703, 0.1554, 0.2944], ["Se", "4a", 0.3952, 0.3136, 0.828], ["Se", "4a", 0.4006, 0.0925, 0.0125]]}}, "measured": ["Measured at an unlisted temperature: a = 14.924 Å, b = 12.938 Å, c = 9.943 Å and β = 100.32° (Do and Kanatzidis, Journal of Alloys and Compounds 381, 41, 2004; COD 1536479). The relaxed volume is 12.0% larger. In the measured cell, the relaxed fractional coordinates put every atom within 0.15 Å of its measured place."], "notes_on_the_results": {"notes": ["Relaxed K₃Ta₂AsSe₁₁: space group Cc, 34 atoms in the primitive cell, 31.11 Å³ per atom, 4.47 g/cm³", "Neighbours: K1 has 10 Se at 3.41 to 4.13 Å [2 more Se at 4.44 to 4.51 Å]. K2 has 12 Se at 3.52 to 4.35 Å [1 more Se at 5.05 Å]. K3 has 7 Se at 3.39 to 3.88 Å and 1 As at 3.61 Å [3 more Se at 4.16 to 4.21 Å]. Ta1 has 7 Se at 2.41 to 2.99 Å [distorted TaSe₇ pentagonal bipyramid]. Ta2 has 7 Se at 2.40 to 3.05 Å [distorted TaSe₇ pentagonal bipyramid]. As has 3 Se (1 at 2.47, 1 at 2.50 and 1 at 2.53 Å) and 1 K at 3.61 Å. Se1 and Se4 have 1 Ta at 2.40 to 2.41 Å and 4 K at 3.41 to 3.75 Å. Se2 has 1 Se at 2.48 Å, 1 Ta at 2.66 Å (Se–Se–Ta 64°) and 3 K (1 at 3.50, 1 at 3.69 and 1 at 4.20 Å). Se3 and Se11 have 1 As at 2.50 to 2.53 Å, 1 Ta at 2.73 to 2.79 Å (As–Se–Ta 90 to 107°) and 2 K at 3.53 to 3.81 Å. Se5 has 1 Se at 2.48 Å, 2 Ta at 2.71 and 3.05 Å and 3 K (1 at 3.60, 1 at 3.88 and 1 at 4.01 Å). Se6 and Se8 have 1 Se at 2.44 to 2.47 Å, 1 Ta at 2.66 to 2.70 Å (Se–Se–Ta 63 to 64°) and 2 K at 3.39 to 3.61 Å. Se7 has 1 Se at 2.44 Å, 2 Ta at 2.69 and 2.99 Å and 2 K at 3.53 and 3.78 Å. Se9 has 1 Se at 2.47 Å, 2 Ta at 2.76 and 2.87 Å and 1 K at 3.78 Å. Se10 has 1 As at 2.47 Å, 1 Ta at 2.70 Å (As–Se–Ta 93°) and 2 K at 4.13 and 4.16 Å. The shortest Ta–Ta distance is 3.88 Å.", "Formation energy: −0.754 eV per atom, from bcc K (space group Im-3m), bcc Ta (space group Im-3m), grey As (space group R-3m) and trigonal Se (space group P3_121).", "Magnetism: no moments survive from a start with parallel spins.", "Band gap (vdW-DF2): 1.12 eV, indirect, from a point near k = (0.47, 0.48, −0.34) to a point near k = (0.8, 0, −0.54). At their nearest, the two edges' k-points lie 0.28 Å⁻¹ apart. The least direct gap is 1.15 eV, at a point near k = (0.33, 0.53, −0.33). Here k is in the reciprocal axes of the conventional cell."]}, "run_times": {"this_calculation": ["The learned potential PET-MAD, first guess at the structure, which DFT may not use (34 atoms): 11 s on 4 vCPUs (Intel Xeon).", "VASP, vdW-DF2 single point, 2 runs (34 atoms): 8.2 min (24 k-points) and 39 min (9 k-points, spin-polarised, light settings) on 32 vCPUs (AMD EPYC).", "The learned potential PET-OMat, finite-difference Hessian to precondition DFT's relaxation (34 atoms): 11 s on 4 vCPUs (Intel Xeon).", "VASP, vdW-DF2 relaxation (34 atoms, 9 k-points, 7 steps): 20 min on 32 vCPUs (AMD EPYC).", "VASP, vdW-DF2 single point with band energies (34 atoms, 12 k-points, bands at 132 k-points): 31 min on 32 vCPUs (AMD EPYC).", "Together these used 53 vCPU-hours."]}}